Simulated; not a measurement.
{"material": "Ag(111) on B-ended ReB₂(0001) (rhenium diboride structure)", "family": "metal films on borides", "design": {"metal": "Ag(111)", "substrate": "ReB2(0001):B"}, "interface": "Ag(111) on B-ended ReB₂(0001) (rhenium diboride structure)", "metal_structure": "fcc", "model": "A clean film on a clean face, at 0 K. It is strained to a common cell with at least six of its atoms to a layer, and never to a smaller one or a multiple of that, even where the two lattices match, so it usually meets the face at many different sites. The work of adhesion is the work to part them, or twice the metal's surface energy if that is less. The contact angle follows from it by the Young–Dupré equation.", "method": "r²SCAN+rVV10 with PAW at 450 eV, in the DFT code. The learned potential PET-MAD searched for the face's reconstruction and the film's placing, and DFT relaxed the lowest that it found, with the ceramic's lower half held and the film's outer layers rigid. There is no dipole correction. Each material's crystal and surface energy, and an insulator's band edges, were calculated once beforehand, and aren't among this design's timed runs.", "check_against_measurements": {"summary": "The work of adhesion was compared with published wetting, mostly read at second hand (Samsonov 1973, Passerone 2006 and 2007, and others). Nearly all is of liquid drops, whose works were divided by 0.78, the median ratio of the liquids' measured tensions to the calculated surface energies. On 18 pairs, changes were 1.21 J/m² off, against 1.36 for predicting none. All 18 were calculated to wet fully, though 13 were measured at over 90°, perhaps on oxidised faces. Each value is then twice the metal's surface energy, whatever the substrate. With one disputed pair, Cu on TiB₂, the method is no better than predicting no change. The height is unchecked. Those pairs are all on TiB₂, ZrB₂ and HfB₂, so the other borides are unchecked, as are films of Sb, Bi and compounds.", "properties": {"work of adhesion": {"bar": "missed, with an error in a change of 1.21 J/m² where at most 0.45 was allowed, and 55% of signs right where 80% were needed", "least_change_taken_as_resolved": "1.3 J/m²"}}}, "warnings": ["This face's ending names its highest atoms, or an ionic crystal's highest cation, which needn't make up its whole outer plane."], "work_of_adhesion_J_per_m2": 1.7, "work_to_part_J_per_m2": 1.7, "work_to_part_before_sides_relax_J_per_m2": 1.72, "work_to_part_by_PET_MAD_J_per_m2": 1.17, "given_back_as_sides_relax_J_per_m2": {"film": 0.01, "ceramic": 0.01}, "contact_angle_degrees": 68, "metal_surface_energy_J_per_m2": 1.24, "ceramic_surface_energy_mean_of_both_faces_J_per_m2": 4.27, "first_layer_above_highest_ceramic_atom_angstrom": 2.27, "first_layer_to_nearest_ceramic_atom": {"Ag–Re": {"least_angstrom": 4.03, "mean_angstrom": 4.13, "film_atoms": 7, "film_atoms_near_the_least": 7, "near_means_within_angstrom": 0.35}, "Ag–B": {"least_angstrom": 2.37, "mean_angstrom": 2.47, "film_atoms": 7, "film_atoms_near_the_least": 7, "near_means_within_angstrom": 0.35}}, "in_the_top_angstrom_of_a_cell_of_the_bare_face": "2 B", "area_angstrom2": 50.9, "film_principal_strains": [0.0054, 0.0054], "angle_as_laid_between_film_shortest_in_plane_bond_and_face_shortest_repeat_degrees": 21.8, "k_mesh": [4, 4, 1], "crystals": ["ReB₂ is indexed in P63/mmc, with a = 2.897 Å, c = 7.457 Å, as DFT relaxed it. It started from the Crystallography Open Database's entry 2310090, which PET-MAD relaxed first."], "structure_relaxed_by_PET_MAD": {"cell_angstrom": [[1.449, -7.527, 0.0], [7.243, -2.509, 0.0], [0.0, 0.0, 33.116]], "elements": ["Re", "Re", "Re", "Re", "Re", "Re", "Re", "B", "B", "B", "B", "B", "B", "B", "B", "B", "B", "B", "B", "B", "B", "Re", "Re", "Re", "Re", "Re", "Re", "Re", "B", "B", "B", "B", "B", "B", "B", "B", "B", "B", "B", "B", "B", "B", "Re", "Re", "Re", "Re", "Re", "Re", "Re", "B", "B", "B", "B", "B", "B", "B", "B", "B", "B", "B", "B", "B", "B", "Re", "Re", "Re", "Re", "Re", "Re", "Re", "B", "B", "B", "B", "B", "B", "B", "B", "B", "B", "B", "B", "B", "B", "Ag", "Ag", "Ag", "Ag", "Ag", "Ag", "Ag", "Ag", "Ag", "Ag", "Ag", "Ag", "Ag", "Ag", "Ag", "Ag", "Ag", "Ag", "Ag", "Ag", "Ag", "Ag", "Ag", "Ag", "Ag", "Ag", "Ag", "Ag"], "positions_angstrom": [[5.794, -6.691, 5.5], [2.897, -6.691, 5.5], [4.346, -4.182, 5.5], [1.448, -4.182, 5.5], [2.897, -1.673, 5.5], [7.243, -4.182, 5.5], [7.243, -9.2, 5.5], [4.346, -5.854, 6.897], [1.449, -5.854, 6.897], [2.897, -3.345, 6.897], [7.243, -5.854, 6.897], [1.449, -0.836, 6.897], [5.794, -3.345, 6.897], [5.794, -8.364, 6.897], [5.794, -6.691, 7.626], [2.897, -6.691, 7.626], [4.346, -4.182, 7.626], [1.448, -4.182, 7.626], [2.897, -1.673, 7.626], [7.243, -4.182, 7.626], [7.243, -9.2, 7.626], [4.346, -5.854, 9.138], [1.449, -5.854, 9.138], [2.897, -3.345, 9.138], [7.243, -5.854, 9.138], [1.449, -0.836, 9.138], [5.794, -3.345, 9.138], [5.794, -8.364, 9.138], [5.794, -6.691, 10.646], [2.897, -6.691, 10.646], [4.346, -4.182, 10.646], [1.449, -4.182, 10.646], [2.897, -1.673, 10.646], [7.243, -4.182, 10.646], [7.243, -9.2, 10.646], [4.346, -5.854, 11.371], [1.449, -5.854, 11.371], [2.897, -3.345, 11.371], [7.243, -5.854, 11.371], [1.449, -0.836, 11.371], [5.794, -3.345, 11.371], [5.794, -8.364, 11.371], [5.795, -6.692, 12.888], [2.898, -6.692, 12.89], [4.347, -4.182, 12.889], [1.45, -4.183, 12.889], [2.898, -1.674, 12.889], [7.244, -4.182, 12.891], [7.244, -9.201, 12.89], [4.345, -5.856, 14.389], [1.448, -5.856, 14.392], [2.896, -3.347, 14.39], [7.243, -5.856, 14.388], [1.448, -0.838, 14.392], [5.793, -3.348, 14.392], [5.794, -8.366, 14.388], [5.795, -6.693, 15.089], [2.898, -6.69, 15.091], [4.345, -4.185, 15.085], [1.447, -4.183, 15.086], [2.899, -1.674, 15.086], [7.243, -4.187, 15.092], [7.239, -9.201, 15.09], [4.352, -5.857, 16.608], [1.444, -5.854, 16.614], [2.896, -3.347, 16.611], [7.241, -5.861, 16.607], [1.453, -0.836, 16.614], [5.793, -3.349, 16.614], [5.793, -8.36, 16.606], [4.344, -7.53, 18.289], [1.45, -7.532, 18.233], [2.896, -5.024, 18.305], [7.242, -7.535, 18.305], [1.446, -2.51, 18.289], [5.798, -5.022, 18.295], [4.347, -2.513, 18.307], [2.901, -6.691, 18.247], [7.24, -9.205, 18.244], [1.452, -4.186, 18.215], [5.796, -6.694, 18.247], [7.245, -4.188, 18.251], [4.344, -4.182, 18.204], [2.896, -1.682, 18.219], [10.482, -14.774, 20.528], [8.614, -10.147, 20.565], [8.148, -12.978, 20.526], [6.394, -8.344, 20.515], [13.149, -13.725, 20.53], [11.276, -9.115, 20.528], [10.895, -11.944, 20.538], [11.504, -13.485, 22.902], [9.637, -8.82, 22.89], [9.231, -11.697, 22.89], [8.814, -14.551, 22.877], [6.946, -9.906, 22.891], [13.767, -15.282, 22.884], [11.928, -10.623, 22.879], [12.534, -12.173, 25.264], [12.12, -15.04, 25.264], [10.258, -10.381, 25.264], [9.844, -13.248, 25.264], [7.981, -8.588, 25.264], [7.567, -11.456, 25.264], [5.705, -6.796, 25.264], [10.465, -14.802, 27.616], [8.602, -10.142, 27.616], [8.188, -13.009, 27.616], [6.326, -8.35, 27.616], [13.155, -13.726, 27.616], [11.292, -9.066, 27.616], [10.878, -11.934, 27.616]]}, "structure_relaxed_by_DFT": {"cell_angstrom": [[1.449, -7.527, 0.0], [7.243, -2.509, 0.0], [0.0, 0.0, 33.116]], "elements": ["Re", "Re", "Re", "Re", "Re", "Re", "Re", "B", "B", "B", "B", "B", "B", "B", "B", "B", "B", "B", "B", "B", "B", "Re", "Re", "Re", "Re", "Re", "Re", "Re", "B", "B", "B", "B", "B", "B", "B", "B", "B", "B", "B", "B", "B", "B", "Re", "Re", "Re", "Re", "Re", "Re", "Re", "B", "B", "B", "B", "B", "B", "B", "B", "B", "B", "B", "B", "B", "B", "Re", "Re", "Re", "Re", "Re", "Re", "Re", "B", "B", "B", "B", "B", "B", "B", "B", "B", "B", "B", "B", "B", "B", "Ag", "Ag", "Ag", "Ag", "Ag", "Ag", "Ag", "Ag", "Ag", "Ag", "Ag", "Ag", "Ag", "Ag", "Ag", "Ag", "Ag", "Ag", "Ag", "Ag", "Ag", "Ag", "Ag", "Ag", "Ag", "Ag", "Ag", "Ag"], "positions_angstrom": [[5.794, -6.691, 5.5], [2.897, -6.691, 5.5], [4.346, -4.182, 5.5], [1.448, -4.182, 5.5], [2.897, -1.673, 5.5], [7.243, -4.182, 5.5], [7.243, -9.2, 5.5], [4.346, -5.854, 6.897], [1.449, -5.854, 6.897], [2.897, -3.345, 6.897], [7.243, -5.854, 6.897], [1.449, -0.836, 6.897], [5.794, -3.345, 6.897], [5.794, -8.364, 6.897], [5.794, -6.691, 7.626], [2.897, -6.691, 7.626], [4.346, -4.182, 7.626], [1.448, -4.182, 7.626], [2.897, -1.673, 7.626], [7.243, -4.182, 7.626], [7.243, -9.2, 7.626], [4.346, -5.854, 9.138], [1.449, -5.854, 9.138], [2.897, -3.345, 9.138], [7.243, -5.854, 9.138], [1.449, -0.836, 9.138], [5.794, -3.345, 9.138], [5.794, -8.364, 9.138], [5.794, -6.691, 10.646], [2.897, -6.691, 10.646], [4.346, -4.182, 10.646], [1.449, -4.182, 10.646], [2.897, -1.673, 10.646], [7.243, -4.182, 10.646], [7.243, -9.2, 10.646], [4.346, -5.854, 11.371], [1.449, -5.854, 11.371], [2.897, -3.345, 11.371], [7.243, -5.854, 11.371], [1.449, -0.836, 11.371], [5.794, -3.345, 11.371], [5.794, -8.364, 11.371], [5.794, -6.69, 12.869], [2.898, -6.69, 12.87], [4.346, -4.181, 12.87], [1.449, -4.182, 12.87], [2.897, -1.673, 12.87], [7.243, -4.182, 12.87], [7.243, -9.199, 12.87], [4.347, -5.854, 14.378], [1.449, -5.854, 14.38], [2.898, -3.345, 14.379], [7.243, -5.854, 14.378], [1.448, -0.836, 14.38], [5.795, -3.344, 14.38], [5.795, -8.363, 14.378], [5.795, -6.69, 15.072], [2.9, -6.687, 15.072], [4.345, -4.18, 15.067], [1.45, -4.183, 15.068], [2.897, -1.673, 15.068], [7.243, -4.184, 15.072], [7.239, -9.198, 15.071], [4.353, -5.847, 16.581], [1.446, -5.859, 16.586], [2.897, -3.345, 16.586], [7.249, -5.861, 16.58], [1.449, -0.832, 16.588], [5.797, -3.344, 16.589], [5.786, -8.361, 16.579], [4.346, -7.524, 18.257], [1.45, -7.526, 18.213], [2.899, -5.018, 18.283], [7.244, -7.528, 18.273], [1.449, -2.508, 18.26], [5.799, -5.016, 18.26], [4.346, -2.508, 18.284], [2.902, -6.685, 18.216], [7.238, -9.198, 18.215], [1.453, -4.185, 18.184], [5.796, -6.688, 18.209], [7.245, -4.183, 18.223], [4.345, -4.176, 18.179], [2.895, -1.674, 18.188], [10.475, -14.752, 20.549], [8.618, -10.142, 20.576], [8.145, -12.97, 20.563], [6.407, -8.344, 20.563], [13.149, -13.734, 20.549], [11.274, -9.115, 20.556], [10.915, -11.934, 20.549], [11.509, -13.479, 22.886], [9.637, -8.816, 22.879], [9.24, -11.689, 22.879], [8.82, -14.547, 22.881], [6.955, -9.908, 22.883], [13.77, -15.278, 22.882], [11.93, -10.618, 22.877], [12.526, -12.181, 25.216], [12.113, -15.049, 25.216], [10.25, -10.389, 25.216], [9.836, -13.256, 25.216], [7.974, -8.597, 25.216], [7.56, -11.464, 25.216], [5.697, -6.805, 25.216], [10.457, -14.81, 27.569], [8.595, -10.15, 27.569], [8.181, -13.018, 27.569], [6.318, -8.358, 27.569], [13.147, -13.734, 27.569], [11.285, -9.075, 27.569], [10.871, -11.942, 27.569]]}, "run_times": ["search of a film's placings with PET-MAD (112 atoms): 47 s on 16 vCPUs (AMD EPYC).", "r²SCAN+rVV10 relaxation of a slab, 5 runs (28 to 112 atoms): 49 to 295 s each on 16 vCPUs (AMD EPYC, Intel Xeon)."]}